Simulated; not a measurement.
{"formula": "Ca2LaRuO6", "space_group": "Pc", "property": "surface energy and band edges", "of": {"face": "(1 0 -1)", "terminations": ["O, with O at 0.24 Å, O at 0.58 Å and Ca at 1.11 Å beneath it as cut", "O, with O at 0.23 Å, O at 0.63 Å and CaLaRu at 1.20 Å beneath it as cut"]}, "method": {"name": "r²SCAN on a slab, with HSE06 for the band edges that are marked so", "program": "dft", "known_error": "Magnets with a gap are untested, and on ten faces of other crystals ionisation energies were on average 0.8 eV too low in r²SCAN and 0.4 eV off in HSE06, and up to 1.7 and 1.1 too low."}, "notes": ["The slab was started in the crystal's magnetic order, and no other was tried at the face.", "The moments are sizes, for each element's outermost atoms, however deep those lie. Each is within a sphere whose radius is about 0.4 of its atom's shortest bond, so a change in that bond at the face changes the value by that alone.", "The cut breaks 10.6 Ca–O (2.28 to 2.68 Å), 6.4 La–O (2.38 to 2.71 Å) and 4.2 Ru–O (1.95 Å) bonds per nm², for the two new faces together.", "The slab's two sides differ, so its energy and stress are their means, and any pair of numbers is in the order of the terminations.", "The slab's atoms weren't shaken in DFT, so any distortion that orders the orbitals at the face may have been missed. In our tests with a U on six faces whose ions have a choice of orbitals, shaking lowered two surface energies, by 12 and 23%.", "The slab is bare and stoichiometric. A learned potential (PET-OMat) chose its cut and starting positions, from which r²SCAN relaxed it, with its middle held. A reconstruction may have been missed.", "The remaining notes are on the crystal's structure and ground state.", "r²SCAN can choose the wrong magnetic order, or give one to a crystal that really has none."], "caution": "The crystal's structure or ground state is in some doubt; see the notes after the results.", "values": {"mean_surface_energy_J_per_m2": 1.26, "ionisation_energy_eV": [5.24, 5.13], "electron_affinity_eV": [3.69, 3.59], "ionisation_energy_hse06_eV": [6.2, 6.09], "electron_affinity_hse06_eV": [3.35, 3.24], "mean_tensile_surface_stress_averaged_over_directions_N_per_m": 0.7, "outer_atoms_move_out_from_slab_middle_A": [{"O": -0.29}, {"O": -0.27}], "moment_within_spheres_of_topmost_atoms_μB": [{"Ru": 1.4}, {"Ru": 1.39}], "their_moment_within_spheres_in_the_crystal_μB": [{"Ru": 1.6}, {"Ru": 1.6}]}, "structure": {"cell": {"a": 5.603, "b": 5.854, "c": 9.805, "beta": 124.66}, "sites": [["Ca", "2a", 0, 0.1905, 0], ["Ca", "2a", 0.2649, 0.2467, 0.7475], ["La", "2a", 0.5256, 0.305, 0.4938], ["Ru", "2a", 0.7631, 0.2497, 0.2453], ["O", "2a", 0.0978, 0.2018, 0.4751], ["O", "2a", 0.423, 0.2932, 0.0181], ["O", "2a", 0.5323, 0.0679, 0.2967], ["O", "2a", 0.6549, 0.4703, 0.8099], ["O", "2a", 0.8767, 0.0264, 0.6816], ["O", "2a", 0.9968, 0.4298, 0.1947]], "relaxed_in": "r²SCAN", "starting_structure": "a calculated one from the Materials Project", "slab": {"atoms": 120, "thickness_A": 16.8, "surface_cell": {"a": 9.97, "b": 9.97, "gamma": 108.0}}}, "ground_state": {"method": "r²SCAN", "program": "dft", "energy_above_hull_meV_per_atom": 0, "magnetic_order": "antiferromagnetic"}, "notes_on_the_results": {"notes": ["The remaining notes are on the crystal's structure and ground state.", "Without a U, the gap in r²SCAN of a compound with moments on an open d shell can be several times too narrow.", "The ground state leaves out spin–orbit coupling, which is strong on Ru, and can change or remove the moments, and with them the order and any gap."]}, "run_times": {"this_property": ["The learned potential PET-OMat, first guess at the structure, which DFT may not use (40 atoms): 10 s on 4 vCPUs (Intel Xeon).", "The learned potential PET-OMat, screening and relaxations of candidate slabs, 6 runs: from 12 s (at most 96 atoms) to 12 min (at most 200 atoms, 9 faces) on 16 vCPUs (AMD EPYC), summing to 26 min.", "r²SCAN relaxation in a fixed cell, 4 runs (4 k-points, spin-polarised, cell with vacuum): from 94 s (80 atoms, 6 steps) to 3.0 min (120 atoms, 7 steps) on 16 vCPUs (AMD EPYC), summing to 9.8 min.", "r²SCAN single point, 18 runs (spin-polarised): from 17 s (40 atoms, 3×3×3 k-mesh) to 15 min (200 atoms, 6 k-points, cell with vacuum) on 16 vCPUs, summing to 78 min.", "r²SCAN single point, 5 runs (spin-polarised, cell with vacuum): from 8.8 min (120 atoms, 49 k-points) to 36 min (200 atoms, 30 k-points) on 32 vCPUs, summing to 96 min.", "r²SCAN single point with band energies, 3 runs (spin-polarised): from 18 s (40 atoms, 16 k-points, bands at 1 k-point) to 7.8 min (120 atoms, 9 k-points, bands at 14 k-points, cell with vacuum) on 16 vCPUs (AMD EPYC), summing to 14 min.", "HSE06 single point with band energies (40 atoms, 16 k-points, bands at 3 k-points, spin-polarised): 76 s on 32 vCPUs (AMD EPYC).", "HSE06 single point, 2 runs (80 atoms, 4 k-points, spin-polarised, cell with vacuum): 5.7 to 6.3 min each on 16 vCPUs (AMD EPYC).", "Together these used 89 vCPU-hours.", "These runs were for 7 cuts of its faces together."]}}